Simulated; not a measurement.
{"formula": "Ba2Au3Ga", "space_group": "Fmmm", "property": "plasma frequency and Fermi velocity", "method": {"name": "r²SCAN", "program": "The DFT code and BoltzTraP2 26.3.1", "known_error": "In our tests on 28 metals, its plasma frequencies missed the measured ones by 13% in the median and were mostly too high, most of all in the magnets Fe and FeSn, at 1.7 and 2.6 times the measured."}, "notes": ["BoltzTraP2 interpolated the bands from 2032 irreducible k-points. The sums over the Fermi surface are at 300 K, without spin–orbit coupling. The plasma frequency is Drude's, unscreened. All electrons are taken to have one mean free path λ, which isn't calculated. Correlations that make electrons heavier are left out."], "values": {"plasma_frequency_eV": 3.22, "rms_fermi_velocity_1e5_m_per_s": 4.02, "resistivity_times_mean_free_path_1e-16_ohm_m2": 21.8, "lowest_plasma_frequency_eV": 2.43, "highest_plasma_frequency_eV": 3.83, "resistivity_times_mean_free_path_along_best_axis_1e-16_ohm_m2": 16.8, "resistivity_times_mean_free_path_along_worst_axis_1e-16_ohm_m2": 29.4}, "structure": {"cell": {"a": 8.865, "b": 9.476, "c": 16.211}, "sites": [["Ba", "8f", 0.25, 0.25, 0.25], ["Ba", "8g", 0.2408, 0, 0], ["Au", "8i", 0, 0, 0.1734], ["Au", "16m", 0, 0.2361, 0.413], ["Ga", "8i", 0, 0, 0.3335]], "relaxed_in": "r²SCAN", "starting_structure": "a calculated one from the Alexandria database"}, "ground_state": {"method": "r²SCAN", "program": "dft", "energy_above_hull_meV_per_atom": 44, "magnetic_order": "none"}, "notes_on_the_results": {"notes": ["The plasma frequency is 3.83 eV along c, 3.24 along b and 2.43 along a, with a root mean square of 3.22. On their own k-mesh, these sums have 0.70 states per eV and atom at the Fermi level.", "The resistivity times λ is 16.8 × 10⁻¹⁶ Ω m² along c, 22.6 along b and 29.4 along a, with a harmonic mean of 21.8.", "The remaining notes are on the crystal's structure and ground state.", "Another structure of this formula, one from Alexandria in space group Pmm2, lies 15 meV per atom below the crystal."]}, "run_times": {"this_property": ["r²SCAN single point with band energies, 11 runs (12 atoms, 147 k-points): from 7 s (bands at 50 k-points) to 2.1 min (bands at 320 k-points) on 16 vCPUs, summing to 10 min.", "BoltzTraP2, band interpolation and Boltzmann transport, 5 runs (12 atoms, 6 bands): from 3 s (110 irreducible k-points) to 22 s (2,032 irreducible k-points) on 4 vCPUs (AMD EPYC), summing to 40 s.", "Together these used 2.8 vCPU-hours."]}}